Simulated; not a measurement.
{"formula": "CaTi2Pd9", "space_group": "P4/mmm", "property": "orbital make-up of the electronic states", "method": {"name": "r²SCAN, with Löwdin's projections of the states", "program": "our DFT code", "known_error": "In our tests on 61 crystals, our DFT code and VASP agreed within 0.05 eV on a centre and 1 point on a share nine times in ten, but another choice of orbitals often changes a share by 10 to 60% of itself, and typically moves a centre by 0.1 eV, or by 0.3 for an early metal's d and 0.7 for a metal's p."}, "notes": ["Our DFT code projects the states on free atoms' orbitals, made orthogonal by Löwdin's method, and our own script averages over energy, so counts and shares are approximate.", "A shell's centre is the mean energy of the middle 80% of its filled states, over all its element's atoms, and its marks are the means around their 10% and 90% points. Its count includes its share of the bonds, so a formally empty shell has one too.", "Energies are from the Fermi level, and states are counted down to −12 eV, or −17 for Ti 3d. A shell may have gaps between its marks, so its centre is a mean and needn't be a level. Weight in a distant band can pull a mark far out, and the centre too.", "Densities of states are of both spins, and are converged to about 5%, except beside narrow peaks and in dips. Those at the Fermi level are averaged over about 0.1 eV, so beside a steep edge they take in its tail.", "The rest of the states lies in shells that aren't named, such as most elements' outer s, or in no orbital, as between the atoms. Most metals' empty p shells aren't projected on, so their neighbours' counts and shares take in part of that weight.", "The empty d shell of Ca is projected on for the shares, and not for the counts.", "The d shell of Ca is wide enough to take in part of the neighbours' states, so its weight at the Fermi level can be too high."], "values": {"filled_shells": {"Ti 3d": {"electrons_per_atom": 2.6, "centre_eV": -2.52, "lower_mark_eV": -4.7, "upper_mark_eV": -0.4}, "Pd 4d": {"electrons_per_atom": 9.4, "centre_eV": -2.84, "lower_mark_eV": -4.6, "upper_mark_eV": -1.0}}, "states_at_the_fermi_level_per_eV_per_atom": 0.45, "mean_states_per_eV_per_atom_in_ranges_from_the_fermi_level": {"−1.5 to 0 eV": 0.99, "−0.3 to 0 eV": 0.71, "0 to 0.3 eV": 0.27, "0 to 1.5 eV": 0.75}, "shares_at_the_fermi_level_percent": {"Pd 4d": 48, "Ti 3d": 24, "Ca 3d": 4, "the rest": 24}, "states_at_the_fermi_level_per_eV_per_atom_of_its_element": {"Ca 3d": 0.22, "Ti 3d": 0.66, "Pd 4d": 0.29}}, "structure": {"cell": {"a": 3.952, "c": 11.917}, "sites": [["Ca", "1a", 0, 0, 0], ["Ti", "2g", 0, 0, 0.3342], ["Pd", "1c", 0.5, 0.5, 0], ["Pd", "2e", 0, 0.5, 0.5], ["Pd", "2h", 0.5, 0.5, 0.341], ["Pd", "4i", 0, 0.5, 0.1833]], "relaxed_in": "r²SCAN", "starting_structure": "a calculated one from the Alexandria database"}, "ground_state": {"method": "r²SCAN", "program": "our DFT code", "energy_above_hull_meV_per_atom": 5, "magnetic_order": "none"}, "notes_on_the_results": {"notes": ["Within 1.5 eV of the Fermi level the density of states, per eV and atom and averaged over about 0.1 eV, is highest (1.94) at +1.10 eV. Within 1.5 eV of the Fermi level it is lowest (0.11) at +0.65 eV."]}, "run_times": {"this_property": ["Our DFT code, r²SCAN single point with density of states, 2 runs (12 atoms, 243 k-points, 1,734-point k-mesh for the density of states): 22 to 24 s each on 16 vCPUs (AMD EPYC).", "Of these, the runs added for the analysis of the shells (methods run: r²SCAN) used 6.4 vCPU-minutes.", "Of these, the runs added for the analysis of the Fermi level (methods run: r²SCAN) used 5.9 vCPU-minutes.", "A calculation may also rest on runs that weren't added for it."]}}